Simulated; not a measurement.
{"formula": "CsNaAc2O4", "space_group": "Cmcm", "property": "orbital make-up of the electronic states", "method": {"name": "r²SCAN, with Löwdin's projections of the states", "program": "our DFT code", "known_error": "In our tests on 61 crystals, our DFT code and VASP agreed within 0.05 eV on a centre and 1 point on a share nine times in ten, but another choice of orbitals often changes a share by 10 to 60% of itself, and typically moves a centre by 0.1 eV, or by 0.3 for an early metal's d and 0.7 for a metal's p."}, "notes": ["Our DFT code projects the states on free atoms' orbitals, made orthogonal by Löwdin's method, and our own script averages over energy, so counts and shares are approximate.", "A shell's centre is the mean energy of the middle 80% of its filled states, over all its element's atoms, and its marks are the means around their 10% and 90% points. Its count includes its share of the bonds, so a formally empty shell has one too.", "What a shell has below the lowest energy that is counted, as in the 2s bands of N, O and F, is left out, so its count can be short.", "Energies are from the valence-band top, and states are counted down to −12 eV, or −17 for Cs 5p. A shell may have gaps between its marks, so its centre is a mean and needn't be a level. Weight in a distant band can pull a mark far out, and the centre too.", "The shares of the highest filled and the lowest empty state are means over any states that are degenerate with them. Those within 0.3 eV can differ, since a flatter band nearby can outweigh that state.", "The empty d shell of Cs isn't projected on, so the other atoms' shares take in part of that weight.", "The d shell of Ac is wide enough to take in part of the neighbours' states, so its weight in the filled states can be too high.", "The f shell of Ac is empty in the free atom, so its count is mixed in from other states, and its weight in the filled states depends much on the projection.", "r²SCAN puts the empty f levels of Ac too low, so their share of the lowest empty states can be too high.", "These states are calculated without spin–orbit coupling, which would split Cs 5p.", "The remaining notes are on the crystal's structure and ground state.", "The gap in r²SCAN is typically 20 to 30% too narrow, by our tests.", "With spin–orbit coupling a gap in r²SCAN is usually too narrow, so it needn't be nearer the real one than the gap without."], "caution": "Some of these results are doubtful; see the notes after them.", "structure": {"cell": {"a": 3.916, "b": 12.884, "c": 13.022}, "sites": [["Cs", "4c", 0, 0.0895, 0.25], ["Na", "4c", 0, 0.8097, 0.25], ["Ac", "8f", 0, 0.3676, 0.0569], ["O", "4a", 0, 0, 0], ["O", "4c", 0, 0.3994, 0.25], ["O", "8f", 0, 0.2484, 0.5903]], "relaxed_in": "r²SCAN", "starting_structure": "a calculated one from the Alexandria database"}, "values": {"filled_shells": {"Cs 5p": {"electrons_per_atom": 5.9, "centre_eV": -7.92, "lower_mark_eV": -8.3, "upper_mark_eV": -7.6}, "Ac 6d": {"electrons_per_atom": 1.2, "centre_eV": -1.53, "lower_mark_eV": -3.0, "upper_mark_eV": -0.6}, "Ac 5f": {"electrons_per_atom": 0.4, "centre_eV": -1.03, "lower_mark_eV": -4.3, "upper_mark_eV": -0.3}, "O 2p": {"electrons_per_atom": 4.9, "centre_eV": -1.03, "lower_mark_eV": -2.0, "upper_mark_eV": -0.3}}, "shares_within_0.3_eV_of_the_valence_band_top_percent": {"O 2p": 86, "Ac 5f": 3, "Ac 6d": 3, "the rest": 8}, "shares_within_0.3_eV_of_the_conduction_band_bottom_percent": {"Ac 6d": 41, "Ac 5f": 4, "O 2p": 3, "the rest": 51}, "shares_of_the_highest_filled_state_percent": {"O 2p": 86, "Ac 5f": 4, "Ac 6d": 1, "the rest": 9}, "shares_of_the_lowest_empty_state_percent": {"Ac 6d": 53, "Ac 5f": 3, "O 2p": 2, "the rest": 42}}, "ground_state": {"method": "r²SCAN", "program": "our DFT code", "energy_above_hull_meV_per_atom": 37, "magnetic_order": "none"}, "notes_on_the_results": {"notes": ["The highest energy at which Cs 5p holds most of the states is −7.42 eV, and the next band begins 5.10 eV above that.", "The rest of the states lies in shells that aren't named, such as most elements' outer s, or in no orbital, as between the atoms. At the conduction-band bottom it is so large that the named shells are a poor description. Most metals' empty p shells aren't projected on, so their neighbours' counts and shares take in part of that weight."]}, "run_times": {"this_property": ["Our DFT code, r²SCAN single point with density of states (16 atoms, 147 k-points, 1,125-point k-mesh for the density of states): 1.7 min on 16 vCPUs (Intel Xeon)."]}}